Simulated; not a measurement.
{"formula": "KAsO2", "space_group": "Pbcm", "property": "quasiparticle band gap", "method": {"name": "G₀W₀ from r²SCAN, without phonons or spin–orbit coupling, but for the values that name the coupling", "program": "dft", "known_error": "In our tests on 25 oxides such as SnO₂, CaO and LaAlO₃, G₀W₀ from r²SCAN missed 12 measured band gaps by 0.4 eV on average, either way, and lay 0.3 above 13 edges of absorption."}, "notes": ["For the gap with spin–orbit coupling, each band edge is moved as the coupling moves it in r²SCAN.", "Excitons absorb light below this gap: by some tens of meV in a covalent semiconductor, by up to several tenths of an eV in an oxide, and by 1 to 4 eV where molecular ions or separate groups, such as NO₂⁻ or VO₄³⁻, hold them.", "The DFT code gives the quasiparticle levels, and our own scripts extrapolate them in plane waves and k-points and interpolate them onto a denser mesh of k-points.", "Coordinates of k are in the reciprocal axes of the conventional cell."], "caution": "Some of these results are doubtful; see the notes after them.", "values": {"band_gap_eV": 6.42, "gap_type": "indirect, but nearly direct", "valence_top_at": "zone-boundary point k = (0.5, 0, 0.5)", "conduction_bottom_at": "near k = (0, 0, 0.43)", "least_direct_gap_eV": 6.48, "least_direct_gap_at": "near k = (0, 0, 0.4)", "numerical_error_eV": 0.08, "quasiparticle_weight_at_valence_top": 0.78, "quasiparticle_weight_at_conduction_bottom": 0.82, "gap_between_the_same_states_in_r²SCAN_eV": 4.28, "gap_between_the_same_states_with_bare_exchange_eV": 12.2, "band_gap_with_spin_orbit_eV": 6.42, "least_direct_gap_with_spin_orbit_eV": 6.48}, "structure": {"cell": {"a": 7.189, "b": 7.434, "c": 5.393}, "sites": [["K", "4d", 0.1351, 0.0947, 0.25], ["As", "4d", 0.3535, 0.6245, 0.25], ["O", "4c", 0.765, 0.25, 0], ["O", "4d", 0.2133, 0.4423, 0.25]], "relaxed_in": "r²SCAN", "starting_structure": "a measured one from the Crystallography Open Database"}, "ground_state": {"method": "r²SCAN", "program": "dft", "energy_above_hull_meV_per_atom": 0, "band_gap_eV": 4.25, "magnetic_order": "none"}, "notes_on_the_results": {"notes": ["In r²SCAN the conduction-band bottom is at the zone-boundary point k = (0.5, 0, 0), where G₀W₀'s band is too near its own bottom to tell which is lower.", "On 27 k-points, with the screening and the empty bands cut off at 100 eV, G₀W₀'s gap is an unconverged 6.09 eV. Extrapolating the mesh, from 12 and 27 points, changes that by 0.00 eV. Extrapolating the basis, by runs with harder PAW files and cutoffs of up to 260 eV on a coarser mesh, and by a remainder that is fitted to higher cutoffs in small cells, changes it by +0.34 eV. An edge lies between the mesh's points, where the correction is interpolated. The numerical error is about ±0.08 eV, mostly from the basis.", "Spin–orbit coupling changes r²SCAN's gap by under 0.02 eV."]}, "run_times": {"this_property": ["G₀W₀@r²SCAN quasiparticle energies with their ground state, 4 runs (16 atoms): from 9 s (2 k-points, 726 bands, 100 eV screening cutoff) to 34 s (2 k-points, 1,459 bands, 165 eV screening cutoff) on 4 vCPUs (AMD EPYC), summing to 89 s.", "G₀W₀@r²SCAN quasiparticle energies with their ground state, 2 runs (16 atoms): 18 s (3×3×3 k-mesh, 726 bands, 100 eV screening cutoff) and 39 s (2 k-points, 2,816 bands, 260 eV screening cutoff) on 16 vCPUs.", "r²SCAN single point with band energies, 2 runs (16 atoms, 54 k-points): 9 s (bands at 2 k-points) and 10 s (bands at 10 k-points) on 4 vCPUs (AMD EPYC).", "r²SCAN+SOC single point with band energies (16 atoms, 54 k-points, with a search for the band edges over many further k-points): 13 s on 16 vCPUs (AMD EPYC).", "Together these used 26 vCPU-minutes."]}}